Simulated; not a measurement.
{"title": "CH₃(g) + H* → CH₄(g), at a surface Ge atom next to Ge on H-covered Si(001)-2×1", "sort": "abstraction by a radical", "process": "epitaxy on Si from the vapour, or its doping, pretreatment or contamination", "equation": "CH₃(g) + H* → CH₄(g)", "surface": "H-covered Si(001)-2×1: rows of dimers, eight to a cell. Each dangling bond bears H. The site is the two atoms of one dimer (Ge and Ge), which each bear H. The step takes place at the first of those two atoms. In the equation, * marks a group on the surface.", "molecules": ["the methyl radical"], "series": [{"series": "abstraction by a radical, as the reaction changes (crystal: Si; face: (001)-2×1; cover of the other sites: H; at a surface Ge atom next to Ge)", "what_changes": "the reaction", "here": "CH₃(g) + H* → CH₄(g)"}, {"series": "abstraction by a radical, as the site's atoms change (reaction: CH₃(g) + H* → CH₄(g); crystal: Si; face: (001)-2×1; cover of the other sites: H)", "what_changes": "the site's atoms", "here": "at a surface Ge atom next to Ge"}], "method": {"slab": "The slab has 7 atomic layers, and was built at the bulk's r²SCAN+rVV10 lattice constants. Its lowest two layers are held, as is the underside's ending of H. The top's reconstruction and cover were chosen, and weren't tested against others. For this record DFT relaxed all but the 64 held atoms of the slab's 160 (Ge₂Si₁₁₀H₄₈), in a periodic cell of 15.37 by 15.37 Å at 90° (2.36 nm²) that is 27.5 Å high. Any DFT that went into making the slab beforehand, as for its lattice constants, was done in our DFT code, another plane-wave PAW code.", "dft": "Plane-wave PAW DFT in VASP 6.6.1, with a cutoff of 500 eV, the single k-point (0.25, 0.25), Gaussian smearing of 0.02 eV and a dipole correction. Each gas is one molecule in a box, at the same cutoff. The PAW datasets are VASP's C_GW_new, Ge_d, H_GW and Si, whose projectors are applied in real space on slabs. Structures were converged on r²SCAN+rVV10's own forces, to 0.03 eV/Å unless a doubt says otherwise, by our optimiser, in which a learned potential only chooses the next point. Each energy is then a single point from a fresh start, with its total moment held at a whole number. Where a closed shell on a slab had orbitals that polarise easily, or a narrow gap, a start with opposed moments was tried too, and a triplet if that won, if the gap was narrow or, in r²SCAN+rVV10, if one atom had filled and empty levels close together. A molecule with a small gap was tried at other total moments. Other methods began from r²SCAN+rVV10's moments, and on a slab kept an open shell's total. The lowest state is given, and that search can miss a lower one. The values in HSE06-D3(BJ), rev-vdW-DF2 and RPBE are such single points on r²SCAN+rVV10's structures, and not those methods' own minima or saddles. RPBE has no dispersion term, so can put a state that dispersion binds, as it does a large adsorbed molecule, far too high. Short launches in RPBE start each run, seed its spins, and print the charges of r²SCAN+rVV10's orbitals, which they then hold still. Their energies and forces, of which VASP can warn, aren't used.", "search": "Paths were searched with the potential PET-MAD (PET-MAD-S 1.6, learned from r²SCAN without spin), with D3(BJ) added. From 1 choice of reacting atoms it relaxed 80 poses with the bonds half made, tried to climb from 10 of them to saddles, and drove the bonds from 10 other starts, and found 10 paths, repeats included. One of the lowest paths was then tried in DFT. Each saddle has a negative curvature in DFT, and was followed down on both sides. A lower path, or another reaction altogether, may exist. Any barrier between the gas and the path's start wasn't searched for in DFT.", "clusters": "A value “on a cluster” is the slab's in HSE06-D3(BJ), plus the named method's less HSE06-D3(BJ)'s on CH13Ge2Si2, which is cut from each structure around the reacting atoms, with H on its 8 cut bonds. A gas is its own cluster. Those runs are PySCF's, all-electron and scalar-relativistic (X2C), with density fitting and no counterpoise correction. The functionals are in x2c-TZVPPall with added diffuse functions, and the VV10 and rVV10 terms are evaluated on densities that were converged without them. CCSD(T) is on restricted Hartree–Fock orbitals in x2c-TZVPPall, with a frozen core, and without the empty natural orbitals that MP2 and HSE06 hardly fill. MP2 adds those orbitals and the step to x2c-QZVPPall with diffuse functions, without extrapolating. Whatever the cluster leaves out, such as most of a molecule's binding by dispersion, stays the hybrid's. As a test of the cut, the change from r²SCAN+rVV10 to HSE06-D3(BJ) in the reaction energy differs by 0.01 eV between cluster and slab, or 1% of that value. In six other cases, ωB97M-V's values on a cluster lay a mean 0.07 eV (6%) from its values on the whole slab in our DFT code, mostly binding more, and 0.19 eV (25%) for one adsorption.", "zero_point_terms": "They are harmonic, from the vibrations of 10 atoms at and around the reacting bonds, with all the others held. Each is for r²SCAN+rVV10's own states, and needn't suit a method whose value is between others. DFT's are from central differences of 0.03 Å, which soften the turning of an X–H, so that a free H₂'s or HF's reads up to about 200i cm⁻¹. "}, "known_errors": ["This sort of step missed our check against measurements. Against 3 measured activation energies for an H atom to take hydrogen from silicon or diamond, with zero-point terms added and the lowest of our mechanisms for each, r²SCAN+rVV10 was off by 0.15 eV on average (131% of their mean size), and too low in each. Most of that error is diamond's, as silicon has almost no barrier. These checks, and any counts of repeated searches, are from calculations in our DFT code, another code. On our DFT code's structures for 81 cases, VASP's barriers and energies differed from that code's by a mean 0.016 eV in r²SCAN+rVV10 (1.4% of their mean size), by 0.009 eV or less in HSE06-D3(BJ) and RPBE (under 1%), and by 0.031 eV in rev-vdW-DF2 (3%). In the 38 quickest of 64 cases that were repeated whole, r²SCAN+rVV10's values differed by a median 0.013 eV (1%). But three of those searches ended with another path or site, and had values up to fourfold, or 1.5 eV, apart.", "In 94 random steps of this kind, a second search with two to four times the tries found a path more than 0.1 eV lower, or one with no barrier, in 6, where barriers averaged 1.0 eV. Six slower ones hadn't ended, and neither search can find a mechanism that wasn't among its routes.", "In our DFT code, a finer k-mesh moved barriers and reaction energies by under 0.01 eV on average (under 1%), and by 0.17 eV at most.", "Energies are electronic ones, extrapolated to no smearing, with no zero-point, thermal or entropy terms and no spin–orbit coupling. They hold for this slab and coverage, and the slab's size wasn't varied for this case."], "reacting_bonds": {"site_and_mechanism": "the radical bonds to the H atom", "bonds_to_form": ["C161–H159"], "bonds_to_break": ["Ge11–H159"]}, "outcome": "One saddle was found on the path. The path's largest rise is from the path's end to the products apart.", "values": [{"quantity": "barrier", "definition": "The energy of the saddle less that of the path's start.", "eV": {"r²SCAN+rVV10": 0.04, "CCSD(T) on a cluster": 0.11, "HSE06-D3(BJ)": 0.05, "rev-vdW-DF2": -0.01, "RPBE": -0.07, "ωB97M-V on a cluster": 0.1}, "agreement": "The slab's 3 methods with dispersion lie on both sides of zero, and span 0.06 eV. RPBE, without dispersion, has the opposite sign to r²SCAN+rVV10.", "zero_point_term_to_add_eV": {"r²SCAN+rVV10": 0.0}}, {"quantity": "saddle's energy from the gas", "definition": "The energy of the saddle less that of the reactants apart. It's negative where the saddle lies below the gas's level.", "eV": {"r²SCAN+rVV10": -0.09, "CCSD(T) on a cluster": -0.03, "HSE06-D3(BJ)": -0.12, "rev-vdW-DF2": -0.16, "RPBE": 0.06, "ωB97M-V on a cluster": -0.05}, "agreement": "The slab's 3 methods with dispersion agree on the sign, and span 0.07 eV. RPBE, without dispersion, has the opposite sign to r²SCAN+rVV10.", "zero_point_term_to_add_eV": {"r²SCAN+rVV10": 0.03}}, {"quantity": "reverse barrier", "definition": "The energy of the saddle less that of the path's end.", "eV": {"r²SCAN+rVV10": 1.48, "CCSD(T) on a cluster": 1.59, "HSE06-D3(BJ)": 1.6, "rev-vdW-DF2": 1.6, "RPBE": 1.6, "ωB97M-V on a cluster": 1.66}, "agreement": "The slab's 3 methods with dispersion span 0.12 eV, or 8% of r²SCAN+rVV10's value.", "zero_point_term_to_add_eV": {"r²SCAN+rVV10": -0.18}}, {"quantity": "largest rise", "definition": "Each method's own largest rise from one state to a later one, between the reactants and the products, among the states that it calculated. In r²SCAN+rVV10 it's from the path's end to the products apart.", "eV": {"r²SCAN+rVV10": 0.11, "CCSD(T) on a cluster": 0.14, "HSE06-D3(BJ)": 0.16, "rev-vdW-DF2": 0.13, "RPBE": 0.12, "ωB97M-V on a cluster": 0.13}, "agreement": "The slab's 3 methods with dispersion span 0.05 eV, or 45% of r²SCAN+rVV10's value.", "zero_point_term_to_add_eV": {"r²SCAN+rVV10": 0.0}}, {"quantity": "adsorption energy", "definition": "The energy of the path's start less that of the reactants apart. It's negative where the gas binds, before it reacts. Only places near the reacting sites were searched.", "eV": {"r²SCAN+rVV10": -0.12, "CCSD(T) on a cluster": -0.13, "HSE06-D3(BJ)": -0.16, "rev-vdW-DF2": -0.14, "RPBE": 0.12, "ωB97M-V on a cluster": -0.15}, "agreement": "The slab's 3 methods with dispersion agree on the sign, and span 0.04 eV, or 33% of r²SCAN+rVV10's value. RPBE, without dispersion, has the opposite sign to r²SCAN+rVV10.", "zero_point_term_to_add_eV": {"r²SCAN+rVV10": 0.02}}, {"quantity": "reaction energy", "definition": "The energy of the products apart less that of the reactants apart. It's negative where the step releases energy. The surface after was relaxed from this path's end, and may not be in its lowest form.", "eV": {"r²SCAN+rVV10": -1.46, "CCSD(T) on a cluster": -1.48, "HSE06-D3(BJ)": -1.56, "rev-vdW-DF2": -1.62, "RPBE": -1.63, "ωB97M-V on a cluster": -1.57}, "agreement": "The slab's 3 methods with dispersion agree on the sign, and span 0.16 eV, or 11% of r²SCAN+rVV10's value. RPBE, without dispersion, has the same sign as r²SCAN+rVV10.", "zero_point_term_to_add_eV": {"r²SCAN+rVV10": 0.2}}, {"quantity": "reaction energy before anything leaves", "definition": "The energy of the path's end less that of the reactants apart.", "eV": {"r²SCAN+rVV10": -1.57, "CCSD(T) on a cluster": -1.61, "HSE06-D3(BJ)": -1.72, "rev-vdW-DF2": -1.75, "RPBE": -1.54, "ωB97M-V on a cluster": -1.71}, "agreement": "The slab's 3 methods with dispersion agree on the sign, and span 0.18 eV, or 11% of r²SCAN+rVV10's value. RPBE, without dispersion, has the same sign as r²SCAN+rVV10.", "zero_point_term_to_add_eV": {"r²SCAN+rVV10": 0.2}}, {"quantity": "desorption energy of what leaves", "definition": "The energy of the products apart less that of the path's end. It includes the surface's relaxation afterwards, and no barrier to it was searched for.", "eV": {"r²SCAN+rVV10": 0.11, "CCSD(T) on a cluster": 0.14, "HSE06-D3(BJ)": 0.16, "rev-vdW-DF2": 0.13, "RPBE": -0.09, "ωB97M-V on a cluster": 0.13}, "agreement": "The slab's 3 methods with dispersion agree on the sign, and span 0.05 eV, or 45% of r²SCAN+rVV10's value. RPBE, without dispersion, has the opposite sign to r²SCAN+rVV10.", "zero_point_term_to_add_eV": {"r²SCAN+rVV10": 0.0}}], "rate_constants": {"about": "log₁₀ of rates in s⁻¹ over one saddle at one site, by harmonic transition-state theory. Each takes its method's energies, and r²SCAN+rVV10's quantum vibrations of the atoms that the zero-point terms cover, with those under 50 cm⁻¹ raised to that. The spread is that of the methods with dispersion. It isn't the whole error, since tunnelling, other paths, anharmonic motion and the other atoms' entropy are left out. None is given where a barrier is too low for the theory, or from a molecule that the method binds by under 3kT. They haven't been checked against measurements, and aren't rates of growth or etching.", "tables": [{"of": "From the gas over the saddle. It's for a free site and an ideal gas at 1 Torr, and holds while adsorbed molecules mostly desorb again. None is given where they would mostly fill the site.", "rates": [{"celsius": 400, "log10_per_second": {"r²SCAN+rVV10": 4.8, "CCSD(T) on a cluster": 4.3, "HSE06-D3(BJ)": 5.0, "rev-vdW-DF2": null, "RPBE": 3.7, "ωB97M-V on a cluster": 4.5}}, {"celsius": 600, "log10_per_second": {"r²SCAN+rVV10": 4.8, "CCSD(T) on a cluster": 4.5, "HSE06-D3(BJ)": 5.0, "rev-vdW-DF2": null, "RPBE": 4.0, "ωB97M-V on a cluster": 4.6}}, {"celsius": 800, "log10_per_second": {"r²SCAN+rVV10": 4.9, "CCSD(T) on a cluster": 4.6, "HSE06-D3(BJ)": null, "rev-vdW-DF2": null, "RPBE": 4.2, "ωB97M-V on a cluster": 4.7}}, {"celsius": 1000, "log10_per_second": {"r²SCAN+rVV10": null, "CCSD(T) on a cluster": 4.7, "HSE06-D3(BJ)": null, "rev-vdW-DF2": null, "RPBE": 4.4, "ωB97M-V on a cluster": 4.8}}]}]}, "notes": ["In the potential, 10 of the 10 paths that were found reached the product with no saddle.", "HSE06-D3(BJ)'s exact exchange is on VASP's coarser grid (PRECFOCK = Fast). "], "states": {"about": "All of these are r²SCAN+rVV10's, unless a key names another method. An atom's number is its place in the cell, and a bonded neighbour is any atom within about 1.3 times the sum of the covalent radii, which at a saddle can be a mere contact. Energies count from the surface before the step, with any arriving gas far away. An imaginary wavenumber is from DFT's curvature along a direction that the optimiser's model gave, so its size is roughly a lower limit. Stiff vibrations are the harmonic ones above 1300 cm⁻¹, of the atoms around the reacting bonds alone. An atom's moment is that within its Voronoi cell. A slab's gap and edges are those of the whole thin slab at its k-points, surface states and underside included, so they aren't the material's own. Those points omit Γ, so they can overstate even the slab's gap, and serve only to compare states. Where a molecule has no bound empty level, its LUMO is a state of its box. The dipole is the whole cell's, and is positive where its positive end is on top. Bader's charges are left out where their basins were doubtful, and on a slab with covalent bonds between like atoms, where their signs can mislead. Hirshfeld's are on another scale, and are usually several times smaller. ", "in_order": [{"state": "the surface before the step", "is": "a minimum", "lengths_Å": {"Ge11–H159": 1.54}, "stiff_vibrations_per_cm": [2061, 2067], "bonded_neighbours_Å": {"Ge11": "H159 1.54, Si23 2.39, Si27 2.39, Ge12 2.49", "H159": "Ge11 1.54"}, "hirshfeld_charges_e": {"Ge11": 0.06, "H159": -0.06}, "gap_eV": {"r²SCAN+rVV10": 1.99, "HSE06-D3(BJ)": 2.42}, "band_edges_from_the_vacuum_eV": {"r²SCAN+rVV10": {"highest_filled": -5.38, "lowest_empty": -3.39}, "HSE06-D3(BJ)": {"highest_filled": -5.62, "lowest_empty": -3.2}}, "dipole_e_Å": 0.21}, {"state": "the arriving gas", "is": "a molecule of CH₃", "stiff_vibrations_per_cm": [1393, 1394, 3103, 3287, 3291], "bonded_neighbours_Å": {"C161": "H162 1.08, H163 1.08, H164 1.08"}, "hirshfeld_charges_e": {"C161": -0.12}, "moments_muB": {"molecule": 1.0, "C161": 0.73}, "homo_lumo_gap_eV": {"r²SCAN+rVV10": 3.83, "HSE06-D3(BJ)": 4.4}}, {"state": "the path's start", "is": "a minimum", "energy_eV": -0.12, "lengths_Å": {"C161–H159": 2.74, "Ge11–H159": 1.54}, "stiff_vibrations_per_cm": [1380, 1385, 2061, 2068, 3095, 3278, 3287], "bonded_neighbours_Å": {"Ge11": "H159 1.54, Si23 2.39, Si27 2.39, Ge12 2.49", "H159": "Ge11 1.54", "C161": "H162 1.08, H164 1.08, H163 1.08"}, "hirshfeld_charges_e": {"Ge11": 0.06, "H159": -0.06, "C161": -0.11}, "moments_muB": {"cell": 1.0, "C161": 0.7}, "gap_eV": {"r²SCAN+rVV10": 1.99, "HSE06-D3(BJ)": 2.42}, "dipole_e_Å": 0.24}, {"state": "the saddle", "is": "a saddle", "energy_eV": -0.09, "lengths_Å": {"C161–H159": 2.05, "Ge11–H159": 1.56}, "angles_deg": {"Ge11–H159–C161": 155}, "stiff_vibrations_per_cm": [1385, 1386, 1741, 2063, 3090, 3268, 3277], "bonded_neighbours_Å": {"Ge11": "H159 1.56, Si23 2.39, Si27 2.39, Ge12 2.49", "H159": "Ge11 1.56", "C161": "H164 1.08, H162 1.08, H163 1.08"}, "hirshfeld_charges_e": {"Ge11": 0.05, "H159": -0.05, "C161": -0.1}, "moments_muB": {"cell": 1.0, "C161": 0.62}, "gap_eV": {"r²SCAN+rVV10": 1.97, "HSE06-D3(BJ)": 2.41}, "dipole_e_Å": 0.28}, {"state": "the path's end", "is": "a minimum", "energy_eV": -1.57, "lengths_Å": {"C161–H159": 1.09, "Ge11–H159": 2.93}, "bonded_neighbours_Å": {"Ge11": "Si23 2.39, Si27 2.40, Ge12 2.50", "H159": "C161 1.09", "C161": "H162 1.09, H164 1.09, H163 1.09, H159 1.09"}, "hirshfeld_charges_e": {"Ge11": 0.03, "H159": 0.01, "C161": -0.17}, "moments_muB": {"cell": 1.0, "Ge11": 0.54}, "gap_eV": {"r²SCAN+rVV10": 1.0, "HSE06-D3(BJ)": 1.37}, "dipole_e_Å": 0.22}, {"state": "the surface after the step", "is": "a minimum", "stiff_vibrations_per_cm": [2065], "bonded_neighbours_Å": {"Ge11": "Si23 2.40, Si27 2.40, Ge12 2.50"}, "hirshfeld_charges_e": {"Ge11": 0.01}, "moments_muB": {"cell": 1.0, "Ge11": 0.6}, "gap_eV": {"r²SCAN+rVV10": 1.01, "HSE06-D3(BJ)": 1.38}, "band_edges_from_the_vacuum_eV": {"r²SCAN+rVV10": {"highest_filled": -5.11, "lowest_empty": -4.11}, "HSE06-D3(BJ)": {"highest_filled": -5.3, "lowest_empty": -3.92}}, "dipole_e_Å": 0.2}, {"state": "the leaving gas", "is": "a molecule of CH₄", "lengths_Å": {"C161–H159": 1.09}, "bonded_neighbours_Å": {"H159": "C161 1.09", "C161": "H159 1.09, H163 1.09, H162 1.09, H164 1.09"}, "hirshfeld_charges_e": {"H159": 0.04, "C161": -0.16}, "homo_lumo_gap_eV": {"r²SCAN+rVV10": 9.68, "HSE06-D3(BJ)": 10.15}}]}, "structures": {"about": "Positions in Å of the reacting groups and the atoms that hold them, with the vacuum along +z. The slab is periodic in its plane, so two bonded atoms may be printed a cell apart. The minima and saddles are r²SCAN+rVV10's.", "the path's start": "Ge11 8.38 7.68 15.04; Ge12 10.87 7.69 15.03; Si23 7.79 5.74 13.76; Si27 7.79 9.63 13.78; H159 7.83 7.66 16.47; C161 5.98 9.40 17.49; H162 5.43 8.54 17.83; H163 5.66 9.93 16.60; H164 6.84 9.76 18.05", "the saddle": "Ge11 8.35 7.69 15.03; Ge12 10.84 7.69 15.03; Si23 7.79 5.74 13.76; Si27 7.79 9.63 13.75; H159 7.72 7.77 16.46; C161 6.50 8.57 17.91; H162 6.12 7.61 18.23; H163 5.92 9.16 17.22; H164 7.33 9.02 18.44", "the path's end": "Ge11 8.38 7.68 15.02; Ge12 10.89 7.69 15.03; Si23 7.78 5.74 13.76; Si27 7.78 9.63 13.77; H159 6.54 8.94 16.91; C161 5.93 9.31 17.74; H162 5.44 8.47 18.23; H163 5.17 9.99 17.35; H164 6.56 9.84 18.45"}, "run_times": ["relaxations with the learned potential PET-MAD and D3(BJ) (160 atoms): 36 s on 8 vCPUs (AMD EPYC).", "search for the step's paths with the learned potential PET-MAD and D3(BJ) (164 atoms): 981 s on 16 vCPUs (Intel Xeon).", "single points of a molecule or a capped cluster in HSE06-D3(BJ), ωB97M-V, r²SCAN+rVV10, in a triple-zeta basis, in PySCF, 7 runs (4 to 18 atoms): 11 to 307 s each on 8 vCPUs (AMD EPYC, Intel Xeon).", "CCSD(T) of a molecule or a capped cluster in a triple-zeta basis, with MP2 in a quadruple-zeta one, in PySCF, 3 runs (4 to 14 atoms): 9 to 210 s each on 8 vCPUs (AMD EPYC, Intel Xeon).", "CCSD(T) of a molecule or a capped cluster in a triple-zeta basis, with MP2 in a quadruple-zeta one, in PySCF, 4 runs (13 to 18 atoms): 539 to 2,273 s each on 16 vCPUs (AMD EPYC, Intel Xeon)."]}